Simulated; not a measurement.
{"formula": "La5AgIn4", "space_group": "P4/mmm", "property": "relaxed structure and formation energy", "method": {"name": "r²SCAN", "program": "dft", "known_error": "On alloys and other crystals with few anions or none in our tests, it missed measured formation enthalpies by 0.05 eV per atom and volumes by 1.5% on average. Its competing phases and elements may have used any of our builds. Put on one zero, their energies agreed within 0.13 meV per atom in nine of ten, but about one magnetic run in fifty ended in another state."}, "notes": ["The hull is built from a list of measured and predicted phases of these elements, in the same method. Most of those were relaxed by a learned potential and then loosely by DFT, which in a few left the potential's cell as it was.", "In our tests the cohesive energies of 22 transition metals missed by 0.4 eV per atom on average, and a compound carries its elements' errors in proportion.", "The states at the Fermi level are averaged over about 0.1 eV.", "A label such as La1 counts that element's sites, in the structure's order.", "The formation energy is relative to double hcp La, fcc Ag and tetragonal In.", "Our list of phases has no other structure of this formula, so none was compared."], "caution": "Some of these results are doubtful; see the notes after them.", "structure": {"cell": {"a": 3.754, "c": 21.474}, "sites": [["La", "1a", 0, 0, 0], ["La", "2g", 0, 0, 0.2044], ["La", "2g", 0, 0, 0.4074], ["Ag", "1d", 0.5, 0.5, 0.5], ["In", "2h", 0.5, 0.5, 0.1027], ["In", "2h", 0.5, 0.5, 0.3085]], "relaxed_in": "r²SCAN", "before_relaxation": {"source": "a calculated one from the Alexandria database", "space_group": "P4/mmm", "cell": {"a": 3.784, "c": 21.142}, "sites": [["La", "1a", 0, 0, 0], ["La", "2g", 0, 0, 0.2038], ["La", "2g", 0, 0, 0.4064], ["Ag", "1d", 0.5, 0.5, 0.5], ["In", "2h", 0.5, 0.5, 0.1022], ["In", "2h", 0.5, 0.5, 0.3075]]}}, "values": {"formation_energy_eV_per_atom": -0.564, "energy_above_hull_meV_per_atom": 20, "cohesive_energy_eV_per_atom": 3.78, "band_gap_eV": 0.0, "states_at_fermi_level_per_eV_per_atom": 0.6, "unenhanced_sommerfeld_coefficient_mJ_per_K2_per_mol_of_atoms": 1.41, "density_g_per_cm3": 6.92, "volume_Å3_per_atom": 30.26, "magnetic_order": "ferrimagnetic", "kind_of_order_is_decided_in_this_method": false, "net_moment_μB_per_formula_unit": 0.24, "dimensions_of_bonding": 3, "is_polar": false, "nearest_neighbours_Å": {"La–Ag": 3.32, "La–In": 3.4}, "neighbours": {"La1": "8 In at 3.45 Å and 4 La at 3.75 Å [cuboctahedron]", "La2": "8 In (4 at 3.44 and 4 at 3.47 Å) and 4 La at 3.75 Å [cuboctahedron]", "La3": "4 Ag at 3.32 Å, 4 In at 3.40 Å and 5 La (4 at 3.75 and 1 at 3.98 Å)", "Ag": "8 La at 3.32 Å and 4 Ag at 3.75 Å", "In1": "8 La (4 at 3.44 and 4 at 3.45 Å)", "In2": "8 La (4 at 3.40 and 4 at 3.47 Å)"}, "shortest_distances_of_other_pairs_Å": {"In–In": 3.75}, "lowest_mixture_of_other_formulas": [{"formula": "LaIn", "space_group": "I4/mmm", "share_of_atoms": 0.55, "formation_energy_eV_per_atom": -0.66, "structure_is_from": "our own calculations"}, {"formula": "La2Ag2In", "space_group": "Cmmm", "share_of_atoms": 0.25, "formation_energy_eV_per_atom": -0.447, "structure_is_by_analogy": true}, {"formula": "La5In3", "space_group": "I4/mcm", "share_of_atoms": 0.2, "formation_energy_eV_per_atom": -0.547, "structure_is_by_analogy": true}], "energy_above_that_mixture_meV_per_atom": 20}, "notes_on_the_results": {"notes": ["DFT reaches this structure both by itself and after a learned potential has taken the relaxation's first steps. No distortion of lower symmetry was looked for, except any that an order of spins or orbitals brings, so the crystal may be unstable against one.", "The magnetic order is undecided, since the lowest states are too close to rank with confidence. DFT often gives a metal weak moments that the real one lacks, so this one's may not be real."]}, "run_times": {"relaxation_and_ground_state": ["The learned potential PET-MAD, first guess at the structure, which DFT may not use (10 atoms): 14 s on 4 vCPUs (Intel Xeon).", "r²SCAN single point, 11 runs: from 12 s (10 atoms, 100 k-points, light settings) to 78 s (20 atoms, 50 k-points, spin-polarised, light settings) on 4 vCPUs (AMD EPYC), summing to 5.6 min.", "r²SCAN single point, 4 runs (spin-polarised): from 20 s (10 atoms, 507 k-points) to 48 s (20 atoms, 64 k-points, light settings) on 16 vCPUs (AMD EPYC), summing to 2.1 min.", "r²SCAN relaxation, 2 runs (10 atoms, 128 k-points, spin-polarised, 7 steps): 35 to 41 s each on 16 vCPUs (AMD EPYC).", "r²SCAN relaxation (10 atoms, 50 k-points, spin-polarised, 3 steps): 28 s on 4 vCPUs (AMD EPYC).", "r²SCAN single point with band energies (10 atoms, 507 k-points, bands at 96 k-points, spin-polarised): 38 s on 16 vCPUs (AMD EPYC).", "Together these used 89 vCPU-minutes."]}}